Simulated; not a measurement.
{"formula": "FrZnF3", "space_group": "Pm-3m", "property": "spin–orbit splittings at the band edges", "method": {"name": "r²SCAN with spin–orbit coupling", "program": "dft", "known_error": "In our tests on 11 semiconductors with no atom heavier than tellurium, r²SCAN's split-off energies were typically 5% under the measured ones (in Carrier and Wei, arXiv:cond-mat/0403409), while its gaps are usually too narrow, and its spin splittings have had only one test against measurement (Sakano et al., arXiv:1205.3005)."}, "notes": ["The bands, and so the gap, were made self-consistent with spin–orbit coupling, with no atom moved.", "The crystal has an inversion, which with time reversal keeps every level twofold, so no band's spins are split.", "The remaining notes are on the crystal's structure and ground state.", "Nearly all the compounds of Fr from which the hull is built are copies of like elements' compounds, so a missing competing phase is likelier than usual.", "The gap of a halide in r²SCAN is typically 25 to 35% too narrow, by our tests.", "With spin–orbit coupling a gap in r²SCAN is usually too narrow, so it needn't be nearer the real one than the gap without."], "values": {"r²SCAN_gap_without_the_coupling_eV": 4.25, "r²SCAN_gap_with_the_coupling_eV": 3.61, "valence_top_at": "R", "conduction_bottom_at": "Γ", "valence_spin_splitting_meV": 0, "valence_spin_splitting_coefficient_α_eV_Å": 0, "conduction_spin_splitting_meV": 0, "conduction_spin_splitting_coefficient_α_eV_Å": 0}, "structure": {"cell": {"a": 4.276}, "sites": [["Fr", "1a", 0, 0, 0], ["Zn", "1b", 0.5, 0.5, 0.5], ["F", "3c", 0, 0.5, 0.5]], "relaxed_in": "r²SCAN", "starting_structure": "a guess, made by putting other elements into another crystal's structure, with its cell estimated from like compounds, by learned potentials and a fit to DFT's volumes"}, "ground_state": {"method": "r²SCAN", "program": "dft", "energy_above_hull_meV_per_atom": 80, "magnetic_order": "none"}, "notes_on_the_results": {"notes": ["Without the coupling, the valence edge at R is a threefold level. With it, the second pair of levels there lies under 1 meV lower than the first, and the third 774 meV lower. The closest fit to one threefold level has a split-off energy of 774 meV. That doesn't count as a value, since without the coupling another level lies only 135 meV beyond it, and may be among those pairs.", "Without the coupling, the conduction edge isn't a threefold level that lies clear of the other bands, so it gets no split-off energy."]}, "run_times": {"this_property": ["r²SCAN+SOC single point with band energies (5 atoms, 108 k-points, with a search for the band edges over many further k-points): 16 s on 16 vCPUs (AMD EPYC)."]}}